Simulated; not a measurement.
{"material": "amorphous SiO₂/largely crystalline HfO₂ with an oxide layer of 50% Ga and 50% V", "family": "dipole layers between amorphous silica and largely crystalline hafnia", "design": {"dopant": "V", "codopant": "Ga", "share": 50}, "added_cations_1e14_per_cm2": {"Ga": 3.63, "V": 3.63}, "method": "Learned potentials made this structure. NEP89 quenched the two films, and PET-MAD relaxed them, and then, with every mass set to 25 u, melted the middle of the stack at 5000 K, held it at 3200 K for 4.5 ps, cooled it to 1400 K in 9 ps and then to 100 K, and relaxed it. r²SCAN at 500 eV (PAW, Γ point, dipole correction) then relaxed it for up to 12 steps, towards 0.12 eV/Å. Atoms tagged 0 stayed where the potentials put them, and those tagged 2 moved as one body. The undoped stacks' and crystalline oxides' values were calculated beforehand in the DFT code, with the same PAW files. A threshold shift is the vacuum step of a blank, which is the same stack with a layer of HfO₂, less this stack's.", "check_against_measurements": "This method missed its check: for six elements, differences between mean shifts were 0.32 V off, where 0.25 was allowed and predicting no change gives 0.44. That supports a large change's direction, and not its size. The other quantities are unchecked. No measured shift was compared for Ga. No measured shift was compared for V.", "limits": "There is no silicon channel, gate metal or fixed charge, and the layer was put at the interface by hand. The potentials have no explicit long-range electrostatics. PET-MAD's energies favour large dipoles more than r²SCAN's do, so it probably exaggerates differences between layers. The slab's free faces can set its gap. The melt's height is fixed by an assumed volume for each oxide, which the added thickness mostly repeats.", "note": "This is one small glass. Its step scatters from glass to glass by 0.6 to 1.2 V, depending on the layer, so only the mean of many is a prediction. A state's shares are as the DFT code divides it among the atoms, and another division would give other shares.", "zero_of_the_shifts": "The blank only adds HfO₂ to HfO₂, which should shift nothing, yet its vacuum step lies 0.26 ± 0.05 V from that of the stack with no layer, for an unknown cause. So the zero of these shifts is unsure by about that much, and those from the blank were mostly more negative than the measured ones. This layer's mean shift is negative from the blank and positive from the stack with no layer, so the calculation doesn't show which way it moves a threshold.", "threshold_shift_of_all_cells_V": {"mean": -0.063, "standard_error": 0.073, "cells": 124, "mean_from_the_stack_with_no_layer": 0.216}, "r2SCAN": {"vacuum_step_hafnia_less_silica_eV": 0.36, "slab_gap_eV": 1.44, "highest_filled_state_shares": {"Si": 0.0, "O": 0.95, "Hf": 0.05, "Ga": 0.0, "V": 0.0}, "lowest_empty_state_shares": {"Si": 0.01, "O": 0.28, "Hf": 0.02, "Ga": 0.0, "V": 0.69}, "threshold_shift_V": -2.212, "largest_force_left_eV_per_angstrom": 0.098, "dopants": {"Ga": {"effective_coordination_number": 3.8, "oxygen_bond_angstrom": 1.836, "share_of_its_oxygens_on_Si": 0.4, "share_of_its_oxygens_on_Hf": 0.47}, "V": {"effective_coordination_number": 3.95, "oxygen_bond_angstrom": 1.721, "share_of_its_oxygens_on_Si": 0.12, "share_of_its_oxygens_on_Hf": 0.75}}, "Si_O_Si_bridges": 42, "oxygens_on_one_Si": 11, "O_O_bonds": 0}, "structure_from_the_learned_potentials": {"cell_angstrom": [10.5, 10.5, 29.0], "elements": "Si Si Si O O O O O Si O O O O O O O O O Si O Si O O O Si O O O O O Si O Si O O Si Si O Si Si Si O O O Si O O O Si O O Si O Si Si O O O O O O O O Si O O O Si Si O Si Si Hf O O Hf Hf O Hf O O O O O O Hf O Hf O Hf Hf O O Hf Hf O O O O Hf O O Hf O O O O Hf Hf Hf O Hf O O O O O Hf O O O O O Hf O Hf Hf O Hf O O O Hf O Hf O O O O O Hf O O O Ga O O O Ga O O O O V Ga O O O V O V O O O O O V Ga", "tags": "101000110010010110110100101010110101100011110110011011010001100101011000122122212221121222221212122211121121112211112121112121221111222221211121111111111111111111111111", "positions_angstrom": [[6.373, 7.684, 10.908], [5.356, 6.507, 5.722], [5.613, 1.468, 8.988], [4.18, 5.397, 5.561], [1.628, 4.806, 5.489], [1.114, 8.47, 7.656], [4.968, 2.018, 10.33], [5.425, 4.834, 12.349], [8.049, 5.33, 5.934], [6.78, 2.412, 8.387], [8.991, 2.671, 13.028], [6.089, 2.103, 5.87], [2.906, 4.525, 7.785], [7.638, 9.291, 17.921], [0.042, 10.028, 5.857], [7.468, 3.692, 11.299], [6.966, 6.199, 10.582], [6.75, 5.894, 5.129], [2.955, 5.585, 9.016], [5.737, 10.314, 14.401], [1.043, 8.726, 6.064], [5.34, 8.014, 9.703], [2.514, 9.02, 5.505], [9.442, 9.755, 8.19], [1.014, 1.806, 9.184], [4.476, 9.098, 7.408], [5.767, 10.315, 11.784], [7.927, 3.803, 6.442], [8.002, 1.038, 11.206], [8.487, 1.21, 6.639], [0.272, 4.64, 10.311], [2.248, 1.141, 9.855], [0.017, 8.71, 8.814], [0.411, 5.041, 11.876], [3.513, 2.834, 5.848], [5.424, 0.687, 13.104], [7.701, 2.34, 12.168], [0.571, 7.324, 5.403], [4.574, 1.642, 6.221], [4.758, 7.742, 8.242], [3.91, 4.743, 11.758], [3.758, 0.872, 12.925], [7.563, 8.813, 10.78], [6.343, 2.023, 13.047], [0.358, 5.767, 5.842], [0.414, 3.026, 9.963], [0.48, 9.39, 10.202], [5.62, 6.753, 7.305], [9.351, 6.058, 8.368], [1.49, 5.461, 9.665], [9.36, 4.971, 9.58], [4.083, 9.208, 5.827], [4.013, 5.233, 10.189], [1.46, 6.189, 12.507], [9.804, 0.37, 7.061], [9.666, 7.41, 9.16], [4.896, 7.964, 5.103], [0.142, 5.61, 7.463], [4.504, 1.344, 7.826], [6.408, 0.081, 9.266], [2.982, 5.711, 12.68], [0.369, 1.413, 7.766], [4.37, 0.25, 5.404], [6.928, 5.124, 11.79], [9.456, 5.36, 5.107], [1.568, 7.484, 11.529], [3.315, 7.041, 8.408], [0.636, 8.792, 11.719], [7.01, 10.328, 10.741], [8.207, 6.273, 7.254], [3.06, 4.377, 6.162], [7.349, 2.369, 6.851], [5.524, 8.355, 14.286], [9.872, 5.159, 23.841], [6.375, 7.966, 23.896], [6.131, 7.863, 18.493], [1.125, 9.117, 23.465], [9.874, 10.408, 23.842], [8.122, 3.866, 23.47], [1.615, 7.381, 19.13], [1.124, 7.647, 22.075], [1.122, 5.122, 21.883], [2.872, 5.159, 23.837], [6.298, 9.19, 19.978], [4.3, 1.058, 17.98], [2.874, 1.283, 22.367], [6.218, 7.926, 16.172], [8.125, 9.116, 23.47], [6.37, 2.716, 23.897], [6.372, 1.28, 22.372], [1.123, 3.867, 23.465], [8.121, 2.395, 22.083], [1.017, 3.263, 19.241], [2.874, 6.533, 22.367], [7.954, 10.473, 19.66], [4.632, 10.372, 21.884], [4.236, 8.886, 18.546], [2.874, 7.969, 23.892], [4.629, 5.123, 21.885], [4.624, 3.866, 23.467], [0.334, 1.408, 17.488], [2.986, 5.834, 20.304], [1.042, 1.244, 19.504], [8.124, 7.646, 22.081], [7.817, 6.701, 17.982], [7.823, 8.303, 14.122], [8.123, 5.119, 21.887], [0.757, 6.402, 15.942], [8.136, 5.48, 19.536], [7.386, 3.025, 17.578], [4.626, 7.647, 22.079], [9.871, 1.28, 22.37], [1.218, 9.888, 18.544], [6.614, 4.104, 19.189], [0.95, 5.31, 17.674], [6.375, 6.482, 20.194], [8.123, 10.37, 21.887], [8.283, 8.273, 16.375], [6.373, 5.157, 23.844], [9.749, 1.082, 20.252], [10.245, 7.844, 17.223], [2.447, 7.243, 16.343], [1.122, 10.372, 21.883], [0.208, 3.463, 17.222], [9.876, 7.968, 23.893], [4.668, 0.042, 19.733], [4.627, 9.117, 23.468], [1.121, 2.396, 22.076], [1.193, 5.257, 19.723], [2.498, 2.9, 16.758], [6.296, 1.149, 20.264], [9.942, 6.137, 20.209], [6.375, 6.53, 22.371], [4.624, 2.397, 22.077], [9.873, 6.531, 22.368], [6.374, 10.407, 23.846], [2.875, 10.409, 23.835], [8.788, 3.104, 16.11], [2.871, 2.719, 23.891], [7.855, 1.325, 18.195], [4.818, 5.059, 19.748], [2.896, 1.004, 20.271], [9.874, 2.718, 23.894], [9.072, 4.079, 18.392], [3.419, 1.747, 11.224], [3.06, 3.383, 11.816], [9.222, 6.692, 15.253], [1.784, 10.207, 15.505], [9.702, 3.219, 14.53], [1.255, 9.956, 12.612], [4.629, 6.359, 18.224], [9.546, 8.888, 19.765], [9.73, 8.157, 12.339], [8.932, 7.16, 13.57], [2.582, 9.975, 13.838], [5.788, 7.633, 12.404], [9.47, 9.928, 15.787], [3.853, 3.524, 18.964], [0.325, 0.464, 15.93], [5.506, 3.147, 16.731], [3.999, 2.661, 17.481], [0.39, 4.4, 15.346], [0.278, 1.696, 14.816], [0.758, 6.675, 13.87], [3.639, 8.57, 14.078], [7.992, 5.812, 12.92], [0.318, 8.493, 18.771], [3.158, 7.513, 17.962]]}, "structure_after_r2SCAN": {"cell_angstrom": [10.5, 10.5, 29.0], "elements": "Si Si Si O O O O O Si O O O O O O O O O Si O Si O O O Si O O O O O Si O Si O O Si Si O Si Si Si O O O Si O O O Si O O Si O Si Si O O O O O O O O Si O O O Si Si O Si Si Hf O O Hf Hf O Hf O O O O O O Hf O Hf O Hf Hf O O Hf Hf O O O O Hf O O Hf O O O O Hf Hf Hf O Hf O O O O O Hf O O O O O Hf O Hf Hf O Hf O O O Hf O Hf O O O O O Hf O O O Ga O O O Ga O O O O V Ga O O O V O V O O O O O V Ga", "tags": "101000110010010110110100101010110101100011110110011011010001100101011000122122212221121222221212122211121121112211112121112121221111222221211121111111111111111111111111", "positions_angstrom": [[6.426, 7.567, 10.839], [5.356, 6.507, 5.722], [5.636, 1.425, 8.972], [4.18, 5.397, 5.561], [1.628, 4.806, 5.489], [1.114, 8.47, 7.656], [5.006, 1.914, 10.339], [5.443, 4.724, 12.292], [8.049, 5.33, 5.934], [6.78, 2.412, 8.387], [9.084, 2.55, 12.821], [6.089, 2.103, 5.87], [2.906, 4.525, 7.785], [7.647, 8.814, 17.858], [0.042, 10.028, 5.857], [7.434, 3.541, 11.188], [6.939, 6.062, 10.462], [6.75, 5.894, 5.129], [2.946, 5.583, 9.018], [5.847, 10.097, 14.322], [1.043, 8.726, 6.064], [5.338, 7.972, 9.704], [2.514, 9.02, 5.505], [9.442, 9.755, 8.19], [1.05, 1.775, 9.18], [4.476, 9.098, 7.408], [5.838, 10.169, 11.693], [7.927, 3.803, 6.442], [8.047, 0.915, 11.056], [8.487, 1.21, 6.639], [0.279, 4.612, 10.276], [2.26, 1.08, 9.859], [0.017, 8.71, 8.814], [0.429, 4.966, 11.84], [3.513, 2.834, 5.848], [5.519, 0.498, 13.047], [7.747, 2.197, 12.043], [0.571, 7.324, 5.403], [4.574, 1.642, 6.221], [4.758, 7.742, 8.242], [3.911, 4.636, 11.75], [3.851, 0.693, 12.89], [7.61, 8.691, 10.637], [6.451, 1.828, 12.988], [0.358, 5.767, 5.842], [0.457, 3.014, 9.924], [0.503, 9.322, 10.214], [5.62, 6.753, 7.305], [9.351, 6.058, 8.368], [1.468, 5.473, 9.63], [9.36, 4.948, 9.558], [4.083, 9.208, 5.827], [3.976, 5.18, 10.193], [1.476, 6.092, 12.498], [9.804, 0.37, 7.061], [9.667, 7.407, 9.145], [4.896, 7.964, 5.103], [0.142, 5.61, 7.463], [4.504, 1.344, 7.826], [6.421, 0.016, 9.163], [2.981, 5.574, 12.699], [0.369, 1.413, 7.766], [4.37, 0.25, 5.404], [6.933, 4.988, 11.68], [9.456, 5.36, 5.107], [1.627, 7.395, 11.54], [3.315, 7.041, 8.408], [0.66, 8.683, 11.719], [7.05, 10.204, 10.621], [8.207, 6.273, 7.254], [3.06, 4.377, 6.162], [7.349, 2.369, 6.851], [5.589, 8.14, 14.238], [9.836, 4.625, 23.737], [6.34, 7.432, 23.793], [6.104, 7.379, 18.426], [1.09, 8.583, 23.362], [9.838, 9.875, 23.738], [8.087, 3.333, 23.366], [1.607, 6.907, 19.058], [1.088, 7.113, 21.971], [1.087, 4.589, 21.779], [2.837, 4.626, 23.733], [6.278, 8.703, 19.887], [4.236, 0.544, 17.854], [2.838, 0.75, 22.263], [6.205, 7.546, 16.079], [8.09, 8.582, 23.366], [6.335, 2.183, 23.794], [6.337, 0.746, 22.268], [1.088, 3.333, 23.361], [8.086, 1.862, 21.98], [0.99, 2.786, 19.132], [2.839, 5.999, 22.263], [7.93, 10.009, 19.56], [4.596, 9.839, 21.78], [4.214, 8.396, 18.463], [2.839, 7.436, 23.788], [4.594, 4.59, 21.781], [4.588, 3.333, 23.364], [0.288, 0.957, 17.4], [2.962, 5.316, 20.19], [1.014, 0.774, 19.418], [8.089, 7.112, 21.977], [7.78, 6.216, 17.87], [7.908, 8.01, 14.113], [8.087, 4.586, 21.783], [0.743, 5.974, 15.896], [8.11, 4.971, 19.422], [7.366, 2.548, 17.433], [4.591, 7.114, 21.975], [9.836, 0.747, 22.266], [1.161, 9.426, 18.437], [6.585, 3.619, 19.036], [0.956, 4.838, 17.58], [6.344, 5.973, 20.085], [8.087, 9.837, 21.784], [8.276, 7.785, 16.333], [6.338, 4.623, 23.74], [9.718, 0.588, 20.145], [10.215, 7.325, 17.182], [2.443, 6.798, 16.247], [1.086, 9.838, 21.779], [0.213, 3.009, 17.109], [9.841, 7.435, 23.789], [4.63, -0.444, 19.637], [4.592, 8.583, 23.364], [1.086, 1.862, 21.972], [1.162, 4.764, 19.635], [2.467, 2.411, 16.626], [6.256, 0.656, 20.146], [9.909, 5.637, 20.1], [6.34, 5.997, 22.267], [4.589, 1.864, 21.974], [9.837, 5.998, 22.265], [6.339, 9.873, 23.742], [2.84, 9.876, 23.732], [8.768, 2.712, 15.973], [2.836, 2.185, 23.787], [7.839, 0.865, 18.08], [4.794, 4.55, 19.644], [2.866, 0.507, 20.166], [9.838, 2.185, 23.791], [9.059, 3.594, 18.279], [3.465, 1.616, 11.242], [3.095, 3.259, 11.802], [9.193, 6.235, 15.148], [1.863, 9.884, 15.462], [9.717, 2.845, 14.428], [1.307, 9.839, 12.605], [4.603, 5.865, 18.122], [9.535, 8.38, 19.712], [9.766, 8.012, 12.302], [9.021, 6.892, 13.513], [2.663, 9.774, 13.798], [5.901, 7.49, 12.346], [9.564, 9.41, 15.756], [3.854, 3.011, 18.833], [0.339, 0.028, 15.861], [5.474, 2.614, 16.576], [3.975, 2.15, 17.348], [0.416, 4.002, 15.23], [0.17, 1.252, 14.738], [0.699, 6.522, 13.843], [3.714, 8.359, 13.974], [8.043, 5.633, 12.762], [0.3, 8.016, 18.712], [3.142, 7.025, 17.88]]}, "run_times": ["melt and quench of 2 cells with the learned potential PET-MAD, 64 runs (168 atoms): 2,579 to 6,578 s each on 4 vCPUs (AMD EPYC, Intel Xeon).", "r²SCAN relaxation, 128 runs (168 atoms): 126 to 1,663 s each on 16 vCPUs (AMD EPYC, Intel Xeon).", "HSE06 single point, 4 runs (168 atoms): 616 to 1,709 s each on 16 vCPUs (AMD EPYC, Intel Xeon)."]}